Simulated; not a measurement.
{"series": "The ions of NiClX, in the gas", "what_changes": "the ligand X", "about": "These values are gathered from the members' own records, and the series may have further members that aren't given here. A pair of members is compared in the methods that have both. The methods disagree on it if two put it in opposite orders, each by more than any stated margin, and it's otherwise too close to tell if one is within that margin. Signs are counted likewise. A percentage is null where the mean size is within the margin. Agreement between methods doesn't show that they're right.", "quantities": [{"quantity": "the vertical ionisation energy, in eV", "methods_and_checks": ["Single points in PySCF, in a triple-zeta basis with diffuse functions (quadruple zeta for CCSD(T)), on ωB97X-D3(BJ) structures, with a shared spin–orbit shift and, unless the value is vertical, zero-point energy. A member may never have been made. The check that follows covers only the members that are marked as within it. On 24 measured vertical ionisation energies of transition metals' compounds (d⁰ and d¹⁰ halides and oxides, metallocenes and two carbonyls), ωB97M-V is off by a mean of 0.22 eV (2.3%), which passes the limit of 5% that was set beforehand, as do its trends."], "members": [{"member": "NiHCl (X = H)", "ωB97M-V": 11.07, "PBE0-D3(BJ)": 10.94, "r²SCAN-D4": 10.73, "B2GP-PLYP-D3(BJ)": 11.19, "CCSD(T)": 11.12}, {"member": "NiFCl (X = F)", "ωB97M-V": 11.77, "PBE0-D3(BJ)": 11.51, "r²SCAN-D4": 11.22, "B2GP-PLYP-D3(BJ)": 11.88, "CCSD(T)": 11.83}, {"member": "NiCl2 (X = Cl)", "ωB97M-V": 11.49, "PBE0-D3(BJ)": 11.06, "r²SCAN-D4": 10.76, "B2GP-PLYP-D3(BJ)": 11.4, "CCSD(T)": 11.46}, {"member": "NiClBr (X = Br)", "ωB97M-V": 10.89, "PBE0-D3(BJ)": 10.65, "r²SCAN-D4": 10.4, "B2GP-PLYP-D3(BJ)": 10.98, "CCSD(T)": 10.95}, {"member": "NiCl(NH2) (X = NH2, amido)", "note": "In ωB97M-V, NiCl(NH2)⁺ at the neutral's structure is a mixture of spins (⟨S²⟩ is 1.56, against 0.75 for a pure doublet), and no energy is corrected for that.", "ωB97M-V": 9.74, "PBE0-D3(BJ)": 9.62, "r²SCAN-D4": 9.5, "B2GP-PLYP-D3(BJ)": 9.75, "CCSD(T)": 9.77}, {"member": "NiCl(OH) (X = OH, hydroxo)", "note": "In B2GP-PLYP-D3(BJ), NiCl(OH)⁺ at the neutral's structure slid away from the electronic state that it started in.", "ωB97M-V": 10.99, "PBE0-D3(BJ)": 10.63, "r²SCAN-D4": 10.33, "B2GP-PLYP-D3(BJ)": 11.3, "CCSD(T)": 11.1}], "agreement": {"margin": 0.05, "all methods": {"on_each_member's_sign": {"agree": 6, "disagree": 0}, "on_each_pair's_order": {"agree": 12, "disagree": 2, "too_close_to_tell": 1}}, "PBE0-D3(BJ) against ωB97M-V": {"on_each_member's_sign": {"agree": 6, "disagree": 0}, "on_each_pair's_order": {"agree": 14, "disagree": 0, "too_close_to_tell": 1}, "mean_difference": -0.257, "mean_absolute_difference_as_percent_of_the_mean_size": 2.3, "mean_absolute_difference_in_changes_between_members_as_percent_of_their_mean_size": 18.8}, "r²SCAN-D4 against ωB97M-V": {"on_each_member's_sign": {"agree": 6, "disagree": 0}, "on_each_pair's_order": {"agree": 13, "disagree": 1, "too_close_to_tell": 1}, "mean_difference": -0.502, "mean_absolute_difference_as_percent_of_the_mean_size": 4.6, "mean_absolute_difference_in_changes_between_members_as_percent_of_their_mean_size": 28.8}, "B2GP-PLYP-D3(BJ) against ωB97M-V": {"on_each_member's_sign": {"agree": 6, "disagree": 0}, "on_each_pair's_order": {"agree": 14, "disagree": 1}, "mean_difference": 0.0917, "mean_absolute_difference_as_percent_of_the_mean_size": 1.1, "mean_absolute_difference_in_changes_between_members_as_percent_of_their_mean_size": 19.5}, "CCSD(T) against ωB97M-V": {"on_each_member's_sign": {"agree": 6, "disagree": 0}, "on_each_pair's_order": {"agree": 14, "disagree": 0, "too_close_to_tell": 1}, "mean_difference": 0.0467, "mean_absolute_difference_as_percent_of_the_mean_size": 0.5, "mean_absolute_difference_in_changes_between_members_as_percent_of_their_mean_size": 6.7}}}, {"quantity": "the adiabatic ionisation energy, in eV", "methods_and_checks": ["Single points in PySCF, in a triple-zeta basis with diffuse functions (quadruple zeta for CCSD(T)), on ωB97X-D3(BJ) structures, with a shared spin–orbit shift and, unless the value is vertical, zero-point energy. A member may never have been made. Each ion has the lowest form that any start reached. Other isomers weren't searched for, and may lie lower. The check that follows covers only the members that are marked as within it. On 23 measured adiabatic ionisation energies of transition metals' compounds (small oxides, carbonyls, Cp compounds and three monofluorides), ωB97M-V is off by a mean of 0.22 eV (2.9%), which passes the limit of 5% that was set beforehand, as do its trends."], "members": [{"member": "NiHCl (X = H)", "note": "NiHCl⁺ has 1 stretched or broken Ni–H bond (2.87 Å) and 1 new Cl–H contact at a bonding distance (1.29 Å). So this value isn't comparable with an intact ion's.", "ωB97M-V": 8.14, "PBE0-D3(BJ)": 8.27, "r²SCAN-D4": 8.84, "B2GP-PLYP-D3(BJ)": 7.77, "CCSD(T)": 8.18}, {"member": "NiFCl (X = F)", "note": "The doublet of NiFCl⁺ lies too close to its quartet to be sure of its spin.", "ωB97M-V": 11.69, "PBE0-D3(BJ)": 11.47, "r²SCAN-D4": 11.24, "B2GP-PLYP-D3(BJ)": 11.75, "CCSD(T)": 11.74}, {"member": "NiCl2 (X = Cl)", "note": "The methods disagree on the spin of NiCl2⁺: in CCSD(T) the quartet, at the neutral's structure, is 0.12 eV below the relaxed doublet that is given, in electronic energy. The methods disagree on the spin of NiCl2⁺: the quartet is lower in PBE0-D3(BJ) and r²SCAN-D4, by up to 0.57 eV. The relaxed NiCl2⁺ is taken as the doublet in every method. In PBE0-D3(BJ), r²SCAN-D4 and CCSD(T) the adiabatic ionisation energy is above the vertical one, by up to 0.59 eV in electronic energy, which a method's own lowest structures and states couldn't give. These are single points on ωB97X-D3(BJ)'s, so at least one of the two values is poor there. Its own record has more doubts.", "ωB97M-V": 11.39, "PBE0-D3(BJ)": 11.26, "r²SCAN-D4": 11.34, "B2GP-PLYP-D3(BJ)": 11.43, "CCSD(T)": 11.57}, {"member": "NiClBr (X = Br)", "note": "In r²SCAN-D4 the adiabatic ionisation energy is above the vertical one, by up to 0.12 eV in electronic energy, which a method's own lowest structures and states couldn't give. These are single points on ωB97X-D3(BJ)'s, so at least one of the two values is poor there. The doublet of NiClBr⁺ lies too close to its quartet to be sure of its spin.", "ωB97M-V": 10.76, "PBE0-D3(BJ)": 10.63, "r²SCAN-D4": 10.47, "B2GP-PLYP-D3(BJ)": 10.82, "CCSD(T)": 10.84}, {"member": "NiCl(NH2) (X = NH2, amido)", "note": "The methods disagree on the spin of NiCl(NH2)⁺: the quartet is lower in PBE0-D3(BJ), by up to 0.02 eV. The relaxed NiCl(NH2)⁺ is taken as the doublet in every method. In ωB97M-V, NiCl(NH2)⁺ is a mixture of spins (⟨S²⟩ is 1.67, against 0.75 for a pure doublet), and no energy is corrected for that.", "ωB97M-V": 9.5, "PBE0-D3(BJ)": 9.41, "r²SCAN-D4": 9.33, "B2GP-PLYP-D3(BJ)": 9.48, "CCSD(T)": 9.57}, {"member": "NiCl(OH) (X = OH, hydroxo)", "ωB97M-V": 10.92, "PBE0-D3(BJ)": 10.6, "r²SCAN-D4": 10.29, "B2GP-PLYP-D3(BJ)": 11.15, "CCSD(T)": 11.05}], "agreement": {"margin": 0.05, "all methods": {"on_each_member's_sign": {"agree": 6, "disagree": 0}, "on_each_pair's_order": {"agree": 13, "disagree": 2}}, "PBE0-D3(BJ) against ωB97M-V": {"on_each_member's_sign": {"agree": 6, "disagree": 0}, "on_each_pair's_order": {"agree": 14, "disagree": 0, "too_close_to_tell": 1}, "mean_difference": -0.127, "mean_absolute_difference_as_percent_of_the_mean_size": 1.6, "mean_absolute_difference_in_changes_between_members_as_percent_of_their_mean_size": 11.2}, "r²SCAN-D4 against ωB97M-V": {"on_each_member's_sign": {"agree": 6, "disagree": 0}, "on_each_pair's_order": {"agree": 13, "disagree": 2}, "mean_difference": -0.148, "mean_absolute_difference_as_percent_of_the_mean_size": 3.7, "mean_absolute_difference_in_changes_between_members_as_percent_of_their_mean_size": 33.8}, "B2GP-PLYP-D3(BJ) against ωB97M-V": {"on_each_member's_sign": {"agree": 6, "disagree": 0}, "on_each_pair's_order": {"agree": 15, "disagree": 0}, "mean_difference": 0.0, "mean_absolute_difference_as_percent_of_the_mean_size": 1.3, "mean_absolute_difference_in_changes_between_members_as_percent_of_their_mean_size": 13.8}, "CCSD(T) against ωB97M-V": {"on_each_member's_sign": {"agree": 6, "disagree": 0}, "on_each_pair's_order": {"agree": 15, "disagree": 0}, "mean_difference": 0.0917, "mean_absolute_difference_as_percent_of_the_mean_size": 0.9, "mean_absolute_difference_in_changes_between_members_as_percent_of_their_mean_size": 4.0}}}, {"quantity": "the adiabatic electron affinity, in eV", "methods_and_checks": ["Single points in PySCF, in a triple-zeta basis with diffuse functions (quadruple zeta for CCSD(T)), on ωB97X-D3(BJ) structures, with a shared spin–orbit shift and, unless the value is vertical, zero-point energy. A member may never have been made. Each ion has the lowest form that any start reached. Other isomers weren't searched for, and may lie lower. The check that follows covers only the members that are marked as within it. On 36 measured adiabatic electron affinities of transition metals' compounds (mostly oxides and carbonyls, with only two halides), ωB97M-V is off by a mean of 0.20 eV (9.8%), which passes the limit of 12% that was set beforehand, as do its trends."], "members": [{"member": "NiHCl (X = H)", "ωB97M-V": 2.52, "PBE0-D3(BJ)": 2.38, "r²SCAN-D4": 2.34, "B2GP-PLYP-D3(BJ)": 2.95, "CCSD(T)": 2.57}, {"member": "NiFCl (X = F)", "ωB97M-V": 2.59, "PBE0-D3(BJ)": 2.49, "r²SCAN-D4": 2.36, "B2GP-PLYP-D3(BJ)": 3.05, "CCSD(T)": 2.68}, {"member": "NiCl2 (X = Cl)", "ωB97M-V": 2.96, "PBE0-D3(BJ)": 2.83, "r²SCAN-D4": 2.64, "B2GP-PLYP-D3(BJ)": 3.43, "CCSD(T)": 3.05}, {"member": "NiClBr (X = Br)", "ωB97M-V": 3.06, "PBE0-D3(BJ)": 2.87, "r²SCAN-D4": 2.65, "B2GP-PLYP-D3(BJ)": 3.5, "CCSD(T)": 3.11}, {"member": "NiCl(NH2) (X = NH2, amido)", "ωB97M-V": 2.02, "PBE0-D3(BJ)": 1.89, "r²SCAN-D4": 1.84, "B2GP-PLYP-D3(BJ)": 2.57, "CCSD(T)": 2.2}, {"member": "NiCl(OH) (X = OH, hydroxo)", "ωB97M-V": 2.25, "PBE0-D3(BJ)": 2.14, "r²SCAN-D4": 2.05, "B2GP-PLYP-D3(BJ)": 2.76, "CCSD(T)": 2.38}], "agreement": {"margin": 0.05, "all methods": {"on_each_member's_sign": {"agree": 6, "disagree": 0}, "on_each_pair's_order": {"agree": 13, "disagree": 0, "too_close_to_tell": 2}}, "PBE0-D3(BJ) against ωB97M-V": {"on_each_member's_sign": {"agree": 6, "disagree": 0}, "on_each_pair's_order": {"agree": 14, "disagree": 0, "too_close_to_tell": 1}, "mean_difference": -0.133, "mean_absolute_difference_as_percent_of_the_mean_size": 5.2, "mean_absolute_difference_in_changes_between_members_as_percent_of_their_mean_size": 7.3}, "r²SCAN-D4 against ωB97M-V": {"on_each_member's_sign": {"agree": 6, "disagree": 0}, "on_each_pair's_order": {"agree": 13, "disagree": 0, "too_close_to_tell": 2}, "mean_difference": -0.253, "mean_absolute_difference_as_percent_of_the_mean_size": 9.9, "mean_absolute_difference_in_changes_between_members_as_percent_of_their_mean_size": 21.6}, "B2GP-PLYP-D3(BJ) against ωB97M-V": {"on_each_member's_sign": {"agree": 6, "disagree": 0}, "on_each_pair's_order": {"agree": 15, "disagree": 0}, "mean_difference": 0.477, "mean_absolute_difference_as_percent_of_the_mean_size": 18.6, "mean_absolute_difference_in_changes_between_members_as_percent_of_their_mean_size": 11.1}, "CCSD(T) against ωB97M-V": {"on_each_member's_sign": {"agree": 6, "disagree": 0}, "on_each_pair's_order": {"agree": 15, "disagree": 0}, "mean_difference": 0.0983, "mean_absolute_difference_as_percent_of_the_mean_size": 3.8, "mean_absolute_difference_in_changes_between_members_as_percent_of_their_mean_size": 12.0}}}, {"quantity": "the peak of the total cross section for ionisation by electrons, in Å²", "methods_and_checks": ["The binary-encounter-Bethe (BEB) model, on PySCF's Hartree–Fock orbitals with its threshold moved to DFT's ionisation energy, or on G₀W₀'s levels from ωB97X-D3(BJ). Both have core potentials beyond Ne. On 1 measured peak cross section of a transition metal's compound, BEB on Hartree–Fock's levels is off by 0.30 Å² (2.0%), but that is too few to judge."], "members": [{"member": "NiHCl (X = H)", "BEB on Hartree–Fock's levels": 6.74, "BEB on G₀W₀'s levels": 7.1}, {"member": "NiFCl (X = F)", "BEB on Hartree–Fock's levels": 6.56, "BEB on G₀W₀'s levels": 7.26}, {"member": "NiCl2 (X = Cl)", "BEB on Hartree–Fock's levels": 8.8, "BEB on G₀W₀'s levels": 9.49}, {"member": "NiClBr (X = Br)", "BEB on Hartree–Fock's levels": 9.63, "BEB on G₀W₀'s levels": 10.2}, {"member": "NiCl(NH2) (X = NH2, amido)", "BEB on Hartree–Fock's levels": 8.45, "BEB on G₀W₀'s levels": 9.41}, {"member": "NiCl(OH) (X = OH, hydroxo)", "BEB on Hartree–Fock's levels": 7.57, "BEB on G₀W₀'s levels": 8.37}], "agreement": {"BEB on G₀W₀'s levels against BEB on Hartree–Fock's levels": {"on_each_member's_sign": {"agree": 6, "disagree": 0}, "on_each_pair's_order": {"agree": 14, "disagree": 1}, "mean_difference": 0.68, "mean_absolute_difference_as_percent_of_the_mean_size": 8.5, "mean_absolute_difference_in_changes_between_members_as_percent_of_their_mean_size": 16.5}}}, {"quantity": "the mean static electronic polarisability, in Å³", "methods_and_checks": ["ωB97M-V without its VV10 term, in PySCF, with all electrons in x2c-TZVPPall and diffuse functions. The polarisability is the electronic part alone, from the dipole in small static fields. The check that follows covers only the members that are marked as within it. On 16 measured polarisabilities (of hydrides, halides, three metallocenes and OsO4), ωB97M-V is off by a mean of 0.31 Å³ (3.6%), which passes the limit of 6% that was set beforehand, as do its trends."], "members": [{"member": "NiHCl (X = H)", "ωB97M-V": 6.72}, {"member": "NiFCl (X = F)", "ωB97M-V": 5.74}, {"member": "NiCl2 (X = Cl)", "ωB97M-V": 8.27}, {"member": "NiClBr (X = Br)", "ωB97M-V": 9.57}, {"member": "NiCl(NH2) (X = NH2, amido)", "ωB97M-V": 8.26}, {"member": "NiCl(OH) (X = OH, hydroxo)", "ωB97M-V": 6.79}]}]}